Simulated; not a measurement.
{"formula": "Ag2GaAlO4", "space_group": "P-3m1", "property": "band gap under pressure", "method": {"name": "r²SCAN, from cells of slightly less and more volume with the shape and atoms relaxed, at 0 K", "program": "dft", "known_error": "In our tests of r²SCAN on nine mostly stiff crystals without moments, the gap's dE/d ln V was on average 1.0 eV from the measured one and its dE/dP 7 meV per GPa, though a soft crystal's error per GPa can be many times that."}, "notes": ["The remaining notes are on the crystal's structure and ground state.", "r²SCAN puts Cu's and Ag's filled d levels too high, so such a compound's gap is typically 0.8 to 1.5 eV too narrow, and can close."], "structure": {"cell": {"a": 2.931, "c": 12.348}, "sites": [["Ag", "2d", "1/3", "2/3", 0.253], ["Ga", "1a", 0, 0, 0], ["Al", "1b", 0, 0, 0.5], ["O", "2d", "1/3", "2/3", 0.0827], ["O", "2d", "1/3", "2/3", 0.4238]], "relaxed_in": "r²SCAN", "starting_structure": "a calculated one from the Open Quantum Materials Database"}, "values": {"gap_slope_with_pressure_meV_per_GPa": 17.0, "gap_slope_with_log_volume_eV": -2.78, "least_direct_gap_slope_with_log_volume_eV": -4.57, "hydrostatic_bulk_modulus_GPa": 164}, "ground_state": {"method": "r²SCAN", "program": "dft", "energy_above_hull_meV_per_atom": 8, "band_gap_eV": 1.49, "magnetic_order": "none"}, "notes_on_the_results": {"notes": ["With 2% less and more volume (steps of 0.02 in ln V), and the shape and atoms relaxed, the pressure changes by +3.42 and −3.14 GPa, which is a bulk modulus of 164 GPa. Each 1% of volume changes a by 0.39% and c by 0.22%.", "The r²SCAN gap changes by +56 meV when squeezed and by −55 meV when stretched, so dE/d ln V is −2.78 eV and dE/dP is 17.0 meV per GPa.", "The least direct gap changes by +92 meV when squeezed and by −91 meV when stretched, so its dE/d ln V is −4.57 eV and its dE/dP is 27.9 meV per GPa."]}, "run_times": {"this_property": ["r²SCAN relaxation in a fixed cell, 5 runs (8 atoms, 441 k-points): from 7 s (1 step) to 13 s (3 steps) on 4 vCPUs (AMD EPYC), summing to 49 s.", "r²SCAN single point with band energies, 3 runs (8 atoms, 128 k-points, bands at 52 k-points): 3 s each on 4 vCPUs (AMD EPYC), summing to 9 s.", "Together these used 3.9 vCPU-minutes."]}}